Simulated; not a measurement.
{"formula": "DyCr6Ge6", "space_group": "Amm2", "property": "magnetic moments under pressure", "method": {"name": "r²SCAN, from cells of slightly less and more volume with the shape and atoms relaxed, at 0 K", "program": "our DFT code", "known_error": "In our tests of r²SCAN on three strongly magnetic metals, the net moment's fall with pressure was within 12% of the measured one in two of them, but three times too small in YFe₂, and in 29 crystals whose d ln m/d ln V was 1 or more, another meta-GGA found no magnetic order in half, and typically differed by a factor of two in the rest; none of those tests used our PAW files with 4f in the core."}, "notes": ["r²SCAN can give V, Cr or Mn moments that are too large, or that the real metal lacks, and may then make it far too soft. In one test, on ten metals in which a third or more of the atoms were of those elements and had at least 1 μB, three bulk moduli were 24 to 43% below the measured ones, and the rest within 18%.", "The remaining notes are on the crystal's structure and ground state.", "Dy is calculated as trivalent, with its 4f electrons held in the core, so their moment and levels are left out. Its PAW file is pslibrary's, regenerated with an added f projector that was set by agreement with VASP.", "r²SCAN can give a metal moments that are too large, or that the real one lacks, and can choose the wrong order.", "r²SCAN's large moments on Cr made several metals' volumes over 5% too large in our tests."], "caution": "The crystal's structure or ground state is in some doubt; see the notes after the results.", "structure": {"cell": {"a": 8.279, "b": 9.365, "c": 5.289}, "sites": [["Dy", "2a", 0, 0, 0], ["Cr", "4c", 0.2527, 0, 0.4793], ["Cr", "8f", 0.2507, 0.2437, 0.2618], ["Ge", "4c", 0.3471, 0, 0.9798], ["Ge", "4d", 0, 0.1621, 0.5073], ["Ge", "4e", 0.5, 0.1646, 0.5141]], "relaxed_in": "r²SCAN", "starting_structure": "a calculated one from the Materials Project"}, "values": {"log_moment_slope_with_log_volume": 1.63, "hydrostatic_bulk_modulus_GPa": 78.4}, "ground_state": {"method": "r²SCAN", "program": "our DFT code", "energy_above_hull_meV_per_atom": 0, "magnetic_order_without_4f_moments": "antiferromagnetic"}, "notes_on_the_results": {"notes": ["With 2% less and more volume (steps of 0.02 in ln V), and the shape and atoms relaxed, in the same magnetic order, the pressure changes by +1.66 and −1.47 GPa, which is a bulk modulus of 78.4 GPa. Each 1% of volume changes a by 0.14%, b by 0.43% and c by 0.42%.", "The integral of the spin density's size, which is 1.51 μB per atom, changes by −3.37% when squeezed and by +3.17% when stretched, so d ln m/d ln V is 1.63.", "The remaining notes are on the crystal's structure and ground state.", "The crystal's relaxation began in space group P6/mmm with 13 atoms in the primitive cell, and didn't keep that symmetry.", "A non-collinear magnetic order, of which none was calculated, is likely to be lower."]}, "run_times": {"this_property": ["Our DFT code, r²SCAN relaxation in a fixed cell, 8 runs (26 atoms, 224 k-points, spin-polarised): from 1.8 min to 2.7 min (both of those: 4 steps) on 16 vCPUs (AMD EPYC), summing to 19 min."]}}